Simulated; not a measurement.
{"formula": "CsPdPaSe3", "space_group": "P2_1/m", "property": "plasma frequency and Fermi velocity", "method": {"name": "r²SCAN+rVV10", "program": "The DFT code and BoltzTraP2 26.3.1", "known_error": "In our tests on 28 metals, its plasma frequencies missed the measured ones by 13% in the median and were mostly too high, most of all in the magnets Fe and FeSn, at 1.7 and 2.6 times the measured."}, "notes": ["BoltzTraP2 interpolated the bands from 1207 irreducible k-points. The sums over the Fermi surface are at 300 K, without spin–orbit coupling. The plasma frequency is Drude's, unscreened. All electrons are taken to have one mean free path λ, which isn't calculated. Correlations that make electrons heavier are left out.", "In reality an actinide's 5f bands are much changed by spin–orbit coupling and by correlation, which are left out, so these figures are only a rough guide wherever those bands reach the Fermi level.", "These are the figures of the magnetic order that is given, and can change much with that order.", "The remaining notes are on the crystal's structure and ground state.", "Few compounds of Pa have been made, so a missing competing phase is likelier than usual.", "r²SCAN puts the filled 5f levels of protactinium too high and the empty ones too low, which can close a gap, and then makes its magnetic order unreliable."], "caution": "Some of these results are doubtful; see the notes after them.", "values": {"plasma_frequency_eV": 0.91, "rms_fermi_velocity_1e5_m_per_s": 1.37, "resistivity_times_mean_free_path_1e-16_ohm_m2": 124, "lowest_plasma_frequency_eV": 0.11, "highest_plasma_frequency_eV": 1.56, "resistivity_times_mean_free_path_along_best_axis_1e-16_ohm_m2": 43.5, "resistivity_times_mean_free_path_along_worst_axis_1e-16_ohm_m2": null, "spin_polarisation_of_current_percent": -7}, "structure": {"cell": {"a": 9.259, "b": 4.135, "c": 10.215, "beta": 114.48}, "sites": [["Cs", "2e", 0.2362, 0.25, 0.269], ["Pd", "2e", 0.0923, 0.25, 0.6132], ["Pa", "2e", 0.7006, 0.25, 0.1701], ["Se", "2e", 0.1148, 0.25, 0.8712], ["Se", "2e", 0.53, 0.25, 0.8599], ["Se", "2e", 0.7811, 0.25, 0.4559]], "relaxed_in": "r²SCAN+rVV10", "starting_structure": "a calculated one from the Alexandria database"}, "ground_state": {"method": "r²SCAN+rVV10", "program": "dft", "energy_above_hull_meV_per_atom": 30, "magnetic_order": "ferromagnetic", "kind_of_order_is_decided_in_this_method": false}, "notes_on_the_results": {"notes": ["The plasma frequency is 1.56 eV along b, 0.15 at 9° from a and 0.11 at 9° from the normal to the ab plane, with a root mean square of 0.91.", "The resistivity times λ is 43.5 × 10⁻¹⁶ Ω m² along b, 1100 at 9° from a and 3800 at 9° from the normal to the ab plane, with a harmonic mean of 124. A product of over 999 isn't given as a value, since it is only rough, and the k-mesh's noise can make it far too low.", "The mean plasma frequency is 0.62 eV for the majority spin and 0.66 eV for the minority spin, which add in squares. In these sums the two spins have 0.44 and 0.06 states per eV and atom, with root-mean-square velocities of 0.99 and 2.97 × 10⁵ m/s. With one relaxation time, the current's spin polarisation is 7%, in favour of the minority spin.", "A plasma frequency under 0.2 eV may be mostly the k-mesh's noise.", "Its free electrons move almost only along one direction. Such a metal often opens a gap by a Peierls distortion, which needs a larger cell or less symmetry than the relaxation allows.", "The remaining notes are on the crystal's structure and ground state.", "The magnetic order is undecided, since the lowest states are too close to rank with confidence. DFT often gives a metal weak moments that the real one lacks, so this one's may not be real.", "Spin–orbit coupling takes the ground state's density of states at the Fermi level from 0.40 to 0.52 per eV per atom.", "Spin–orbit coupling takes the ground state's largest spin moment from 0.16 to 0.11 μB."]}, "run_times": {"this_property": ["r²SCAN+rVV10 single point with band energies, 9 runs (12 atoms, 240 k-points, spin-polarised): from 49 s (bands at 65 k-points) to 3.8 min (bands at 320 k-points) on 16 vCPUs (Intel Xeon), summing to 16 min.", "BoltzTraP2, band interpolation and Boltzmann transport, 4 runs (12 atoms): from 3 s (16 bands, 65 irreducible k-points) to 8 s (17 bands, 1,207 irreducible k-points) on 4 vCPUs (AMD EPYC), summing to 18 s.", "Together these used 4.4 vCPU-hours."]}}